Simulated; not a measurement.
{"formula": "RuSb2", "space_group": "Pnnm", "property": "Bader charges", "method": {"name": "r²SCAN, with Bader's analysis of the density", "program": "our DFT code", "known_error": "In our tests on over 100 crystals, our DFT code's and VASP's mean charges of an element differed by 0.01 e in the median, and by about 0.3 e at most, in perchlorates, where our DFT code's match a calculation with all the electrons."}, "notes": ["A Bader charge is not an oxidation state: in a salt it's usually smaller, and in an alloy it also counts how the atoms share the space.", "Our own script averages the atoms' charges, and gives any maximum of the density on a bond between two like atoms of a non-metal or metalloid to those atoms.", "The values leave out spin–orbit coupling."], "caution": "The crystal's structure or ground state is in some doubt; see the notes after the results.", "values": {"mean_charges_e": {"Ru": -0.4, "Sb": 0.2}, "mean_basin_volumes_Å3": {"Ru": 18.4, "Sb": 23.1}}, "structure": {"cell": {"a": 5.979, "b": 6.714, "c": 3.214}, "sites": [["Ru", "2a", 0, 0, 0], ["Sb", "4g", 0.1825, 0.3588, 0]], "relaxed_in": "r²SCAN", "starting_structure": "a measured one from the Crystallography Open Database"}, "ground_state": {"method": "r²SCAN", "program": "our DFT code", "energy_above_hull_meV_per_atom": 0, "magnetic_order": "none"}, "notes_on_the_results": {"notes": ["The remaining notes are on the crystal's structure and ground state.", "In r²SCAN, a gap as narrow as this crystal's is often half the real one, or less."]}, "run_times": {"this_property": ["Our DFT code, r²SCAN single point with Bader charges (6 atoms, 300 k-points): 11 s on 4 vCPUs (AMD EPYC)."]}}